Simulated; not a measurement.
{"formula": "La2NiIr3As4", "space_group": "P-4m2", "property": "a calculation that gave no result", "of": {"calculation": "a Mössbauer calculation", "settings": {"element": "Ir"}}, "method": {"name": "a Mössbauer calculation, for the crystal as relaxed in r²SCAN", "program": "dft"}, "notes": ["The remaining notes are on the crystal's structure and ground state.", "r²SCAN can give a metal moments that are too large, or that the real one lacks, and can choose the wrong order."], "caution": "The crystal's structure or ground state is in some doubt; see the notes after the results.", "structure": {"cell": {"a": 4.348, "c": 9.827}, "sites": [["La", "2g", 0, 0.5, 0.2508], ["Ni", "1a", 0, 0, 0], ["Ir", "1b", 0.5, 0.5, 0], ["Ir", "2g", 0, 0.5, 0.6157], ["As", "1c", 0.5, 0.5, 0.5], ["As", "1d", 0, 0, 0.5], ["As", "2g", 0, 0.5, 0.8683]], "relaxed_in": "r²SCAN", "starting_structure": "a calculated one from the Alexandria database"}, "ground_state": {"method": "r²SCAN", "program": "dft", "energy_above_hull_meV_per_atom": 26, "magnetic_order": "antiferromagnetic", "kind_of_order_is_decided_in_this_method": false}, "notes_on_the_results": {"notes": ["The electrons settled in another state when they were calculated again.", "The remaining notes are on the crystal's structure and ground state.", "The magnetic order is undecided, since the lowest states are too close to rank with confidence."]}, "run_times": {"this_calculation": ["r²SCAN single point with electric field gradients, 3 runs (20 atoms, spin-polarised, 800 eV cutoff): from 6.1 min (256 k-points) to 14 min (512 k-points) on 16 vCPUs (AMD EPYC), summing to 26 min."]}}